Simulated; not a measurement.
{"formula": "CaGeP2", "space_group": "C2/c", "property": "refractive index and optical absorption", "method": {"name": "r²SCAN by independent particles, moved to HSE06's gap, without excitons, local fields, phonons or spin–orbit coupling", "program": "dft", "known_error": "In our tests on 54 crystals with direct gaps over 1.2 eV, it missed the refractive index measured below the gap by 3% on average, while Abbe numbers were about a quarter too high, and absorption near the edge was often only half the measured."}, "notes": ["The onsets share the error of HSE06's gap. In our tests on 150 semiconductors to which it gave 1 to 4 eV, HSE06 missed the measured gap by 0.3 eV on average, and was up to about 1 eV too narrow in ionic ones.", "The remaining notes are on the crystal's structure and ground state.", "The gap in r²SCAN is typically 20 to 30% too narrow, by our tests."], "caution": "Some of these results are doubtful; see the notes after them.", "values": {"refractive_index_at_long_wavelengths": 3.09, "electronic_permittivity": 9.56, "refractive_index_at_589_nm": 3.72, "refractive_index_at_589_nm_by_polarisation": {"perpendicular to the ab plane": 3.45, "along a": 3.85, "along b": 3.86}, "birefringence_at_long_wavelengths": 0.117, "birefringence_at_589_nm": 0.409, "abbe_number": null, "onset_of_direct_absorption_at_1_per_μm_eV": 1.87, "onset_above_band_gap_eV": 0.33, "onset_of_direct_absorption_at_10_per_μm_eV": 2.29, "direct_absorption_at_589_nm_per_μm": 4.8, "efficiency_of_an_ideal_solar_cell_0.5_μm_thick_by_direct_absorption_percent": 22.6}, "structure": {"cell": {"a": 10.515, "b": 10.273, "c": 13.557, "beta": 100.88}, "sites": [["Ca", "8f", 0.0074, 0.1672, 0.3886], ["Ca", "8f", 0.2036, 0.4598, 0.1255], ["Ge", "8f", 0.1019, 0.1858, 0.6522], ["Ge", "8f", 0.1411, 0.4385, 0.8458], ["P", "4e", 0, 0.4101, 0.25], ["P", "4e", 0, 0.9465, 0.25], ["P", "8f", 0.0143, 0.3445, 0.9501], ["P", "8f", 0.1818, 0.0351, 0.5504], ["P", "8f", 0.241, 0.197, 0.2424]], "relaxed_in": "r²SCAN", "starting_structure": "a calculated one from the Alexandria database"}, "ground_state": {"method": "r²SCAN", "program": "dft", "energy_above_hull_meV_per_atom": 75, "magnetic_order": "none"}, "notes_on_the_results": {"notes": ["Every transition is moved up by 0.39 eV, which makes the least direct gap 1.54 eV, as in HSE06. That is also its band gap.", "The transition across r²SCAN's least direct gap, at Γ, is forbidden or nearly so: its Kane energy 2|p|²/m is under 0.01 eV. The first transition at that point whose mean Kane energy is 1 eV or more lies 1.10 eV higher.", "Direct absorption that is under 1 per μm, but can still matter in a thick piece, begins at the least direct gap of 1.54 eV.", "The polarisations' onsets lie close together: their spread, from where one reaches 1 per μm to where all do, is 0.05 eV.", "Up to 9 eV, the mean ε₂, smoothed by 0.1 eV, has a peak of 17 at 4.7 eV.", "Light of 589 nm lies above the direct gap, so the index there is the real part of a complex one, which we haven't tested and which can change fast with the wavelength. The mean index rises by 0.2359 from 656 to 486 nm, for an Abbe number of 11.5, which doesn't count, since the crystal absorbs at or near those wavelengths.", "Sunlight (AM1.5G) offers 27.6 mA/cm² above the band gap of 1.54 eV, of which a film 500 nm thick on a mirror, with no reflection at its front, absorbs 19.9. With only the radiative loss of a perfect absorber with that gap, a film's efficiency would be 22.6%."]}, "run_times": {"this_property": ["HSE06 single point with band energies (32 atoms, 18 k-points, bands at 5 k-points): 45 s on 32 vCPUs (AMD EPYC).", "r²SCAN single point with independent-particle optics (32 atoms, 24 k-points, 12-point k-mesh for the optics, 310 bands, k·p interpolation between the k-points): 54 s on 16 vCPUs (AMD EPYC).", "r²SCAN single point with independent-particle optics (32 atoms, 24 k-points, 1 k-point for the optics, 86 empty bands): 45 s on 16 vCPUs (Intel Xeon).", "Together these used 50 vCPU-minutes."]}}